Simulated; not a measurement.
{"formula": "Ba3Sn2Ge4", "space_group": "C2/m", "property": "plasma frequency and Fermi velocity", "method": {"name": "r²SCAN", "program": "The DFT code and BoltzTraP2 26.3.1", "known_error": "In our tests on 28 metals, its plasma frequencies missed the measured ones by 13% in the median and were mostly too high, most of all in the magnets Fe and FeSn, at 1.7 and 2.6 times the measured."}, "notes": ["BoltzTraP2 interpolated the bands from 12232 irreducible k-points. The sums over the Fermi surface are at 300 K, without spin–orbit coupling. The plasma frequency is Drude's, unscreened. All electrons are taken to have one mean free path λ, which isn't calculated. Correlations that make electrons heavier are left out."], "caution": "Some of these results are doubtful; see the notes after them.", "values": {"plasma_frequency_eV": 1.11, "rms_fermi_velocity_1e5_m_per_s": 4.72, "resistivity_times_mean_free_path_1e-16_ohm_m2": 207, "lowest_plasma_frequency_eV": 0.67, "highest_plasma_frequency_eV": 1.46, "resistivity_times_mean_free_path_along_best_axis_1e-16_ohm_m2": 131, "resistivity_times_mean_free_path_along_worst_axis_1e-16_ohm_m2": 486}, "structure": {"cell": {"a": 13.364, "b": 4.417, "c": 9.341, "beta": 88.76}, "sites": [["Ba", "2a", 0, 0, 0], ["Ba", "4i", 0.3233, 0, 0.3264], ["Sn", "4i", 0.4166, 0, 0.7427], ["Ge", "4i", 0.0867, 0, 0.4374], ["Ge", "4i", 0.2443, 0, 0.9203]], "relaxed_in": "r²SCAN", "starting_structure": "a calculated one from the Alexandria database"}, "ground_state": {"method": "r²SCAN", "program": "dft", "energy_above_hull_meV_per_atom": 28, "magnetic_order": "none"}, "notes_on_the_results": {"notes": ["The plasma frequency is 1.46 eV along b, 1.07 at 16° from [10−1] and 0.67 at 4° from [101], with a root mean square of 1.11. On their own k-mesh, these sums have 0.065 states per eV and atom at the Fermi level.", "The resistivity times λ is 131 × 10⁻¹⁶ Ω m² along b, 209 at 21° from [10−1] and 486 along [101], with a harmonic mean of 207.", "In this method it has few carriers, whose number rests on a slight overlap of the bands, so these figures are only rough.", "The remaining notes are on the crystal's structure and ground state.", "The crystal's relaxation moved far from the starting structure."]}, "run_times": {"this_property": ["r²SCAN single point with band energies, 16 runs (9 atoms, 162 k-points): from 6 s (bands at 85 k-points) to 71 s (bands at 2,447 k-points) on 16 vCPUs (AMD EPYC), summing to 10 min.", "BoltzTraP2, band interpolation and Boltzmann transport, 4 runs (9 atoms, 3 bands): from 2 s (85 irreducible k-points) to 11 s (1,527 irreducible k-points) on 4 vCPUs (AMD EPYC), summing to 19 s.", "BoltzTraP2, band interpolation and Boltzmann transport, 2 runs (9 atoms, 3 bands): 51 s (4,537 irreducible k-points) and 7.9 min (12,232 irreducible k-points) on 32 vCPUs (AMD EPYC).", "Together these used 7.4 vCPU-hours."]}}